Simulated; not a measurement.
{"formula": "RhPt6Sb", "space_group": "P4/mmm", "property": "electric field gradients and quadrupole couplings", "method": {"name": "r²SCAN", "program": "dft", "known_error": "These runs use the DFT code's usual PAW data, as the ground state did."}, "notes": ["The gradients are for atoms at rest. Vzz is the tensor's principal value of largest size. A coupling is the size of eQVzz/h, for the isotope's tabulated quadrupole moment Q (Stone, IAEA, INDC(NDS)-0833, 2021). A site's number counts its element's sites in the structure's order.", "Spin–orbit coupling is left out, which can move the gradients at and beside Pt and Sb. In our tests it moved some heavy elements' by next to nothing, and Bi's in Bi₂Se₃ by over half.", "The gradients are those of the magnetic state, whose order, uneven filling of the orbitals or slight distortion can give a site a gradient or an asymmetry that the structure's symmetry forbids. Where it makes a site's atoms differ, the largest is given. An NQR line leaves out the hyperfine field of that order, which would split it.", "The remaining notes are on the crystal's structure and ground state.", "The magnetic orders were compared without spin–orbit coupling, which is strong on Rh, and can change which is lowest.", "r²SCAN can give a metal moments that are too large, or that the real one lacks, and can choose the wrong order."], "caution": "Some of these results are doubtful; see the notes after them.", "structure": {"cell": {"a": 3.989, "c": 7.951}, "sites": [["Rh", "1a", 0, 0, 0], ["Pt", "1c", 0.5, 0.5, 0], ["Pt", "1d", 0.5, 0.5, 0.5], ["Pt", "4i", 0, 0.5, 0.2425], ["Sb", "1b", 0, 0, 0.5]], "relaxed_in": "r²SCAN", "starting_structure": "a calculated one from the Alexandria database"}, "values": {"sites": {"Rh": {"Vzz_1e21_V_per_m2": 0.4, "asymmetry": 0.0}, "Pt1": {"Vzz_1e21_V_per_m2": 4.05, "asymmetry": 0.0, "Vzz_axis": "along c"}, "Pt2": {"Vzz_1e21_V_per_m2": -20.0, "asymmetry": 0.0, "Vzz_axis": "along c"}, "Pt3": {"Vzz_1e21_V_per_m2": -8.3, "asymmetry": 0.11, "Vzz_axis": "at right angles to c"}, "Sb": {"Vzz_1e21_V_per_m2": -1.29, "asymmetry": 0.0, "isotope": "121Sb", "quadrupole_coupling_size_MHz": 16.9, "highest_NQR_line_MHz": 5.07}}}, "ground_state": {"method": "r²SCAN", "program": "dft", "energy_above_hull_meV_per_atom": 93, "magnetic_order": "antiferromagnetic", "kind_of_order_is_decided_in_this_method": false}, "notes_on_the_results": {"notes": ["By Löwdin's projections in the DFT code, Pt1's d orbitals hold 8.95 electrons, and dxy + dx²−y² − (dxz + dyz)/2 − dz² is +0.06, with z along the axis of Vzz; Pt2's d orbitals hold 9.11 electrons, and dxy + dx²−y² − (dxz + dyz)/2 − dz² is −0.03, with z along the axis of Vzz; Pt3's d orbitals hold 9.01 electrons, and dxy + dx²−y² − (dxz + dyz)/2 − dz² is +0.02, with z along the axis of Vzz. These counts move charge from anions to cations, so they compare only between sites with like neighbours, and to about 0.03 electron. A positive imbalance makes Vzz more positive, but uneven p orbitals, which aren't counted, often outweigh it.", "The gradient at Pt1, Pt2 and Pt3 is what is left of large parts that cancel.", "At Rh and Sb, a coarser mesh of k-points may change the gradient by up to a quarter, or by 0.04 × 10²¹ V/m² where it is small.", "We haven't compared a gradient at Pt1, Pt2 and Pt3 with measurement, so the known error doesn't cover it.", "The remaining notes are on the crystal's structure and ground state.", "The magnetic order is undecided, since the lowest states are too close to rank with confidence."]}, "run_times": {"this_property": ["r²SCAN single point with electric field gradients (16 atoms, 726 k-points, spin-polarised): 2.5 min on 16 vCPUs (Intel Xeon).", "r²SCAN single point with electric field gradients on a coarser k-mesh as a check (16 atoms, 392 k-points, spin-polarised): 2.3 min on 4 vCPUs (Intel Xeon).", "r²SCAN single point (16 atoms, 324 k-points, spin-polarised): 27 s on 16 vCPUs (AMD EPYC).", "Together these used 56 vCPU-minutes."]}}